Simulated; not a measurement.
{"formula": "Ba2Pt8P", "space_group": "Amm2", "property": "optical response and colour of a metal", "method": {"name": "r²SCAN", "program": "dft", "known_error": "In our tests on 21 metals, its reflectance near 633 nm missed the measured one by 4 percentage points in the median, but by 19 to 28 in copper, TiN and AuAl₂, and in an earlier test by 38 in VN."}, "notes": ["The spectrum is that of independent particles, without local fields or spin–orbit coupling. The free electrons' damping isn't calculated, but taken as 0.1 eV. The transitions between bands are smeared by 0.1 eV, and their lifetimes, which would smooth peaks and dips, are left out.", "A reflectance is a flat surface's at normal incidence, and the colour is that of its mirror reflection in daylight. They and ε are means over polarisations. The film is free-standing and has that mean ε, and the sunlight is AM1.5G. The sphere is far smaller than the wavelength, and a value for a range is a mean over photon energy.", "The lowest plasmon is taken as the first energy at which ε₁ rises through zero with an ε₂ under 2, or under 5 if that zero is sharp."], "structure": {"cell": {"a": 4.246, "b": 18.145, "c": 5.547}, "sites": [["Ba", "4d", 0, 0.1219, 0], ["Pt", "2a", 0, 0, 0.4893], ["Pt", "2b", 0.5, 0, 0.8778], ["Pt", "4d", 0, 0.2007, 0.4997], ["Pt", "4e", 0.5, 0.1092, 0.4974], ["Pt", "4e", 0.5, 0.2491, 0.7518], ["P", "2b", 0.5, 0, 0.2889]], "relaxed_in": "r²SCAN", "starting_structure": "a calculated one, made by putting other elements into a structure from the Materials Project or the Crystallography Open Database and relaxing it with the learned potential PET-OMat"}, "values": {"unscreened_plasma_energy_of_free_electrons_eV": 3.19, "least_unscreened_plasma_energy_over_polarisations_eV": 2.39, "polarisation_of_plasmon_and_onset": "along a", "lowest_plasmon_eV": null, "interband_onset_eV": null, "reflectance_percent": {"450 nm": 51, "550 nm": 56, "633 nm": 57, "650 nm": 57}, "permittivity_at_633_nm": {"ε1": -1.5, "ε2": 23}, "interband_ε2": {"0.5 eV": 61, "0.75 eV": 46, "1 eV": 41, "1.25 eV": 33, "1.5 eV": 25, "2 eV": 23, "3 eV": 14, "5 eV": 6.1}, "plasmonic_quality_−ε1/ε2_at_633_nm": 0.06, "colour_CIELAB": {"L*": 80, "a*": 0, "b*": 4, "C*": 4}, "sunlight_absorbed_by_an_opaque_piece_percent": 41, "daylight_through_a_10_nm_film_percent": 22, "width_of_hyperbolic_range_eV": 0.0, "absorption_of_a_small_sphere_in_water_um2_per_um3": {"400 to 700 nm": 15, "700 to 1350 nm": 4.8}, "mean_interband_ε2_from_800_to_2500_nm": 40}, "ground_state": {"method": "r²SCAN", "program": "dft", "energy_above_hull_meV_per_atom": 0, "magnetic_order": "none"}, "notes_on_the_results": {"notes": ["The free electrons' plasma energy is 3.19 eV (4.1 along a, 2.4 along b and 2.8 along c). The plasmon is given for light polarised along a, where the crystal conducts best. That polarisation's ε₁ first rises through zero at 1.59 eV, but with an ε₂ of 25 that is too damped to count as a plasmon. That polarisation has no plasmon up to 24 eV.", "For light polarised along a, the ε₂ of the transitions between bands is already over 1 at 0.3 eV, the lowest energy that is looked at, so no onset is given.", "The absorption of a small sphere of it in water has no strong, clear peak between 0.5 and 5 eV, but rises to 75 μm² per μm³ by 5 eV. The sphere's plasmon needs ε₁ near −3.5 and a small ε₂.", "From 0.31 eV to 1.19 eV, ε₁ is negative for one polarisation and positive for another, and that is the widest of several such stretches. But to count as hyperbolic it has to be larger in size than ε₂ in both, and no such range is 0.05 eV wide. Within that stretch it comes nearest at 0.52 eV, where ε is −53 + 75i along a, 24 + 68i along b and 10 + 58i along c."]}, "run_times": {"this_property": ["r²SCAN single point with independent-particle optics (11 atoms, 270 k-points, 135-point k-mesh for the optics, 198 bands, k·p interpolation between the k-points): 3.0 min on 4 vCPUs (AMD EPYC)."]}}